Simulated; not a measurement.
{"formula": "C6H3KN2O4", "space_group": "Cc", "property": "piezoelectric response", "method": {"name": "r²SCAN+rVV10, from the Berry phases and stresses of strained cells, the Born charges and the vibrations at Γ, at 0 K, with the response to a field in r²SCAN", "program": "dft", "known_error": "In our tests of r²SCAN on three crystals like wurtzite, d₃₃ was 2 to 20% from the measured one, and a soft crystal's coefficients, or those whose electrons' and atoms' parts largely cancel, can be much further off."}, "notes": ["The H nuclei's zero-point motion is left out, and can change the response greatly where a hydrogen bond is short or a group of atoms turns easily.", "The coefficients are the independent ones of one domain, in Voigt's notation, with x along a and y in the plane of a and b. e is for a held strain, and d for a free crystal. Both change sign in the inverted crystal.", "The remaining notes are on the crystal's structure and ground state.", "The gap in r²SCAN+rVV10 is typically 20 to 30% too narrow, by our tests."], "caution": "Some of these results are doubtful; see the notes after them.", "structure": {"cell": {"a": 4.207, "b": 12.348, "c": 13.736, "beta": 91.99}, "sites": [["K", "4a", 0, -0.0004, 0], ["C", "4a", -0.0008, 0.4406, 0.7489], ["C", "4a", 0.0984, 0.2716, 0.1069], ["C", "4a", 0.1803, 0.2838, 0.8161], ["C", "4a", 0.3156, 0.216, 0.1814], ["C", "4a", 0.3964, 0.2276, 0.8904], ["C", "4a", 0.4977, 0.2753, 0.2488], ["O", "4a", 0.0656, 0.2064, 0.4429], ["O", "4a", 0.0902, 0.3714, 0.1021], ["O", "4a", 0.4045, 0.128, 0.8956], ["O", "4a", 0.4308, 0.2942, 0.5544], ["N", "4a", 0.1784, 0.3919, 0.8177], ["N", "4a", 0.3193, 0.1078, 0.1801], ["H", "4a", -0.0001, 0.4718, 0.2488], ["H", "4a", 0.244, 0.2497, 0.4975], ["H", "4a", 0.4973, 0.363, 0.2487]], "relaxed_in": "r²SCAN+rVV10", "starting_structure": "a measured one from the Crystallography Open Database"}, "values": {"largest_longitudinal_e_C_per_m2": null, "largest_longitudinal_d_pC_per_N": null, "largest_shear_d_pC_per_N": null, "size_of_hydrostatic_d_pC_per_N": null, "largest_longitudinal_g_mV_m_per_N": null, "largest_thickness_coupling_k2_percent": null, "largest_shear_thickness_coupling_k2_percent": null, "largest_clamped_film_e31f_C_per_m2": null, "largest_harvesting_figure_GPa": null, "e_C_per_m2": null, "d_pC_per_N": null}, "ground_state": {"method": "r²SCAN+rVV10", "program": "dft", "energy_above_hull_meV_per_atom": 185, "magnetic_order": "none"}, "notes_on_the_results": {"notes": ["The numbers that follow are only as calculated, and are too unsure to count as results. A small error in the forces would change the coefficients e by more than a quarter, through several vibrations together.", "Piezoelectric stress coefficients, with x along a and y in the plane of a and b: e₁₁ = −1.34, e₁₂ = −0.27, e₁₃ = −1.82, e₁₅ = −1.59, e₂₄ = 0.00, e₂₆ = 0.00, e₃₁ = −1.21, e₃₂ = −0.23, e₃₃ = −1.65 and e₃₅ = −1.44 C/m².", "Elastic constants, with the atoms free and no field: C₁₁ = 48.9, C₁₂ = 12.9, C₁₃ = 59.2, C₂₂ = 56.0, C₂₃ = 17.5, C₃₃ = 78.4, C₄₄ = 7.4, C₅₅ = 57.6, C₆₆ = 5.1, C₁₅ = 38.4, C₂₅ = 1.5, C₃₅ = 56.0 and C₄₆ = 1.9 GPa.", "The longitudinal e is largest in size along (x, y, z) = (0.68, 0.00, 0.73), at −4.28 C/m². Of that, −0.01 comes from the electrons with the atoms held, and −4.27 from the atoms' shifts.", "The coupling k² of a plate's longitudinal thickness vibration is too unsure to count as a result, since a strain or a vibration is so soft that a small error in its stiffness would change it by more than a quarter. A shear thickness vibration's k² is too unsure to count as a result, since a small error in the forces would change it by more than a quarter.", "In a film that its substrate holds in the plane, the transverse coefficient e₃₁,f, which is the charge on its faces for a stretch in the plane, is up to 0.57 C/m² in size, with the film's normal along (x, y, z) = (−0.77, 0.00, 0.64). With that normal, e₃₁,f is +0.57 C/m² for a stretch along (x, y, z) = (0.64, 0.00, 0.77), against +0.08 for one across that. Of the +0.57, 0.00 comes from the electrons with the atoms held, and +0.57 from the atoms' shifts, to which the vibration at 75 cm⁻¹ (32% K, 26% C, 25% O and 14% N, by kinetic energy) gives +0.30. Its square over the permittivity is too unsure to count as a result, since a small error in the forces would change that by more than a quarter.", "The strain coefficients d are too unsure to count one by one, since together they would change by more than a quarter with C₁₁, C₂₂, … C₆₆ each 1 GPa stiffer and the vibrations stiffer by their likely error. Most of that change comes from the vibrations, the lowest of which is at 24 cm⁻¹. So stiffened, the largest longitudinal d would be 14.2 pC/N and the largest shear coefficient would be 15.4 pC/N. A plate's largest voltage coefficient g is less sensitive, and is 38.1 mV m/N in size, with the field along (x, y, z) = (0.90, 0.00, 0.44). The hydrostatic coefficient is too unsure to count as a result, since a small error in the forces would change it by more than a quarter.", "Without the outer atoms of its molecular groups or complex anions, the crystal is within 0.2 Å of having an inversion centre. So the effect rests on the orientation that those have here.", "Those oversensitive figures came out as follows: the longitudinal k² 14.5%, the shear k² 13.7%, e₃₁,f²/ε 7.2 GPa, the largest longitudinal d 22.2 pC/N, the largest shear coefficient 23.7 pC/N and the hydrostatic coefficient 17.4 pC/N.", "The lowest vibration at Γ, at 24 cm⁻¹, is too near zero to tell whether the crystal would distort."]}, "run_times": {"this_property": ["r²SCAN+rVV10 finite-difference Γ-point phonons with their ground state (32 atoms, 48 k-points): 8.1 min on 16 vCPUs (AMD EPYC).", "r²SCAN DFPT permittivity and Born charges with their ground state (32 atoms, 48 k-points, further k-points of its own for the field's response): 21 s on 16 vCPUs (AMD EPYC).", "r²SCAN+rVV10 single point with Berry-phase polarisation, 9 runs (32 atoms, 72 k-points): 9 to 16 s each on 16 vCPUs (AMD EPYC), summing to 1.8 min.", "Together these used 2.7 vCPU-hours."]}}